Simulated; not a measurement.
{"material": "amorphous SiO₂/largely crystalline HfO₂ with an oxide layer of Ce, at 3.6×10¹⁴ cations/cm²", "family": "thinner and thicker dipole layers between amorphous silica and largely crystalline hafnia", "design": {"dopant": "Ce", "codopant": null, "share": 50, "cations": 4}, "added_cations_1e14_per_cm2": {"Ce": 3.63}, "method": "Learned potentials made this structure. NEP89 quenched the two films, and PET-MAD relaxed them, and then, with every mass set to 25 u, melted the middle of the stack at 5000 K, held it at 3200 K for 4.5 ps, cooled it to 1400 K in 9 ps and then to 100 K, and relaxed it. r²SCAN at 500 eV (PAW, Γ point, dipole correction) then relaxed it for up to 12 steps, towards 0.12 eV/Å. Atoms tagged 0 stayed where the potentials put them, and those tagged 2 moved as one body. The undoped stacks' and crystalline oxides' values were calculated beforehand in the DFT code, with the same PAW files. A threshold shift is the vacuum step of a blank, which is the same stack with a layer of HfO₂, less this stack's. The blank's layer has as many cations as this one. What HSE06 adds to the blank is taken from a blank with eight. No cell was tested for whether bonds still join the silica to the hafnia.", "check_against_measurements": "At this dose the method failed its check. With La, Al and Y, mean shifts from the blank were 0.165 V off, where predicting no shift gives 0.166, though the three came out in the measured order. From the stack with no layer, which wasn't the check's zero, they were 0.05 V off. The measured values were interpolated or scaled from other doses, and the other elements and quantities are unchecked at this one. No measured shift was compared for Ce.", "limits": "There is no silicon channel, gate metal or fixed charge, and the layer was put at the interface by hand. The potentials have no explicit long-range electrostatics. PET-MAD's energies favour large dipoles more than r²SCAN's do, so it probably exaggerates differences between layers. The slab's free faces can set its gap. The melt's height is fixed by an assumed volume for each oxide, which the added thickness mostly repeats.", "note": "This is one small glass. Its step scatters from glass to glass by 0.6 to 1.2 V, depending on the layer, so only the mean of many is a prediction. A state's shares are as the DFT code divides it among the atoms, and another division would give other shares.", "zero_of_the_shifts": "The blank only adds HfO₂ to HfO₂, which should shift nothing, yet its vacuum step lies 0.21 ± 0.05 V from that of the stack with no layer, for an unknown cause. So the zero of these shifts is unsure by about that much, and those from the blank were mostly more negative than the measured ones.", "threshold_shift_of_all_cells_V": {"mean": -0.343, "standard_error": 0.061, "cells": 125, "mean_from_the_stack_with_no_layer": -0.133}, "r2SCAN": {"vacuum_step_hafnia_less_silica_eV": -1.534, "slab_gap_eV": 1.539, "highest_filled_state_shares": {"O": 0.94, "Si": 0.0, "Hf": 0.04, "Ce": 0.02}, "lowest_empty_state_shares": {"O": 0.03, "Si": 0.0, "Hf": 0.0, "Ce": 0.96}, "threshold_shift_V": -0.172, "largest_force_left_eV_per_angstrom": 0.112, "dopants": {"Ce": {"effective_coordination_number": 5.49, "oxygen_bond_angstrom": 2.25, "share_of_its_oxygens_on_Si": 0.61, "share_of_its_oxygens_on_Hf": 0.52}}, "Si_O_Si_bridges": 39, "oxygens_on_one_Si": 18, "O_O_bonds": 0}, "structure_from_the_learned_potentials": {"cell_angstrom": [10.5, 10.5, 28.0], "elements": "O O O O O Si Si O Si Si Si Si O O O O O O Si O O O Si O Si Si O Si Si O O O O O O Si O O O O Si O O O O Si Si Si O O O Si Si Si O O O O O O O Si O O O Si O O Si Si O O Hf Hf O Hf Hf O Hf O O O O O Hf O O O O Hf O O Hf Hf Hf Hf Hf O Hf O O Hf Hf O O O O O O O O Hf O O Hf O Hf O O O O O Hf O O Hf O O O O O Hf O O O O Hf O Hf O O O Hf O O O Ce O O O Ce O Ce O Ce O", "tags": "111000101010110100111100010011000101110011101011010100111101110001110000212121122211121111122121111122212111222222222221211111122122211121121222111111111111", "positions_angstrom": [[7.16, 0.576, 9.567], [1.033, 8.119, 9.141], [7.383, 8.159, 11.754], [3.056, 2.138, 5.263], [9.836, 2.84, 7.555], [6.588, 8.017, 8.512], [6.586, 6.742, 11.336], [6.633, 6.939, 7.308], [2.65, 8.226, 9.202], [5.746, 5.693, 6.82], [2.058, 4.854, 13.685], [9.728, 3.36, 6.001], [9.206, 9.727, 10.5], [5.55, 5.246, 15.199], [7.892, 8.933, 8.358], [1.159, 6.465, 11.094], [4.562, 0.267, 6.43], [6.863, 2.815, 7.495], [2.517, 7.002, 11.867], [10.288, 4.068, 11.167], [8.374, 2.363, 10.903], [6.223, 7.162, 9.818], [1.737, 2.535, 6.096], [1.404, 1.349, 7.172], [3.181, 6.99, 6.676], [0.366, 6.744, 9.669], [0.522, 5.616, 8.504], [4.098, 9.515, 7.296], [8.964, 8.332, 11.28], [6.93, 2.604, 14.165], [2.936, 9.624, 8.448], [5.341, 8.984, 8.186], [10.031, 4.957, 6.126], [0.089, 1.73, 12.292], [1.696, 6.51, 6.274], [10.008, 2.5, 10.983], [3.193, 7.942, 10.706], [5.567, 9.525, 19.062], [3.284, 7.019, 8.31], [5.412, 4.876, 8.181], [10.095, 3.0, 15.788], [0.303, 1.83, 9.706], [3.05, 5.538, 12.507], [1.871, 3.975, 6.865], [2.82, 5.322, 15.037], [6.883, 3.196, 5.901], [1.194, 1.881, 13.465], [6.542, 1.116, 13.651], [3.531, 8.483, 6.174], [0.691, 5.664, 13.684], [0.426, 2.668, 5.14], [0.591, 8.482, 15.979], [5.512, 3.273, 8.296], [0.095, 1.511, 8.128], [9.367, 7.101, 10.196], [5.368, 6.565, 12.349], [9.664, 7.921, 12.65], [0.546, 1.287, 17.418], [6.562, 4.777, 5.771], [2.0, 3.295, 13.372], [6.224, 1.279, 12.025], [8.455, 10.22, 9.124], [9.449, 0.382, 8.03], [4.343, 6.039, 6.095], [8.344, 2.953, 5.293], [6.875, 1.791, 10.618], [5.797, 2.769, 9.831], [8.865, 2.272, 16.627], [0.892, 5.282, 6.966], [4.426, 1.811, 6.054], [4.299, 2.592, 7.477], [5.72, 2.302, 5.205], [7.443, 1.817, 22.43], [0.475, 2.886, 18.764], [2.19, 0.673, 22.849], [3.9, 8.023, 18.66], [3.942, 1.824, 22.429], [1.808, 9.456, 15.537], [7.62, 3.111, 18.693], [2.187, 5.927, 22.857], [0.44, 3.077, 20.85], [9.19, 8.367, 22.798], [0.958, 7.041, 16.624], [7.886, 6.128, 14.132], [4.029, 2.796, 18.694], [5.695, 0.673, 22.852], [9.319, 6.831, 18.682], [6.93, 7.047, 16.755], [5.958, 1.761, 18.473], [9.241, 0.34, 17.637], [2.291, 1.699, 19.086], [0.437, 5.602, 21.042], [3.938, 7.077, 22.427], [0.416, 7.867, 18.843], [9.19, 9.735, 21.32], [4.456, 6.481, 14.102], [5.552, 0.145, 17.36], [5.751, 4.207, 19.176], [2.241, 5.449, 17.223], [0.3, 9.333, 17.398], [9.188, 5.925, 22.86], [0.439, 1.82, 22.43], [5.691, 9.738, 21.324], [3.935, 9.398, 17.084], [5.69, 5.929, 22.856], [2.255, 9.423, 19.174], [9.036, 1.617, 19.097], [2.047, 4.239, 19.054], [7.442, 0.352, 21.032], [5.689, 3.115, 22.804], [9.191, 3.112, 22.812], [2.189, 9.741, 21.32], [2.187, 8.368, 22.793], [0.439, 8.328, 20.84], [7.44, 7.074, 22.429], [0.439, 0.355, 21.034], [9.19, 4.484, 21.337], [7.449, 3.075, 20.851], [5.686, 8.369, 22.799], [0.431, 1.916, 14.903], [3.941, 8.329, 20.84], [0.604, 3.866, 16.829], [5.548, 5.535, 17.393], [7.459, 10.016, 16.982], [3.874, 6.718, 17.003], [2.238, 0.225, 17.634], [2.813, 7.854, 13.228], [7.445, 8.324, 20.842], [3.939, 5.601, 21.044], [7.169, 4.249, 17.027], [3.943, 0.355, 21.036], [5.69, 4.489, 21.334], [2.192, 3.114, 22.804], [2.294, 0.71, 13.379], [5.227, 8.25, 14.557], [9.199, 9.459, 19.209], [0.438, 7.076, 22.426], [7.603, 10.389, 13.845], [7.368, 4.303, 15.04], [9.189, 0.668, 22.85], [3.915, 4.194, 17.297], [7.442, 5.601, 21.043], [2.187, 4.488, 21.333], [3.942, 3.077, 20.847], [9.677, 8.572, 15.261], [7.565, 5.477, 11.447], [7.501, 7.936, 18.55], [9.364, 4.017, 14.75], [5.54, 6.849, 18.977], [2.17, 6.82, 18.869], [7.731, 8.318, 14.429], [3.844, 1.385, 17.138], [3.578, 9.785, 14.268], [5.262, 0.629, 14.588], [9.454, 5.517, 12.534], [9.285, 4.141, 19.205]]}, "structure_after_r2SCAN": {"cell_angstrom": [10.5, 10.5, 28.0], "elements": "O O O O O Si Si O Si Si Si Si O O O O O O Si O O O Si O Si Si O Si Si O O O O O O Si O O O O Si O O O O Si Si Si O O O Si Si Si O O O O O O O Si O O O Si O O Si Si O O Hf Hf O Hf Hf O Hf O O O O O Hf O O O O Hf O O Hf Hf Hf Hf Hf O Hf O O Hf Hf O O O O O O O O Hf O O Hf O Hf O O O O O Hf O O Hf O O O O O Hf O O O O Hf O Hf O O O Hf O O O Ce O O O Ce O Ce O Ce O", "tags": "111000101010110100111100010011000101110011101011010100111101110001110000212121122211121111122121111122212111222222222221211111122122211121121222111111111111", "positions_angstrom": [[7.135, 0.565, 9.563], [1.035, 8.14, 9.097], [7.527, 8.15, 11.771], [3.056, 2.138, 5.263], [9.836, 2.84, 7.555], [6.588, 8.017, 8.512], [6.703, 6.75, 11.342], [6.633, 6.939, 7.308], [2.649, 8.237, 9.183], [5.746, 5.693, 6.82], [2.216, 4.901, 13.495], [9.728, 3.36, 6.001], [9.241, 9.785, 10.464], [5.776, 5.334, 14.994], [7.892, 8.933, 8.358], [1.241, 6.478, 11.023], [4.562, 0.267, 6.43], [6.863, 2.815, 7.495], [2.569, 7.063, 11.828], [10.304, 4.077, 11.092], [8.394, 2.335, 10.868], [6.278, 7.188, 9.845], [1.737, 2.535, 6.096], [1.404, 1.349, 7.172], [3.181, 6.99, 6.676], [0.396, 6.763, 9.633], [0.522, 5.616, 8.504], [4.098, 9.515, 7.296], [9.08, 8.404, 11.266], [7.13, 2.686, 14.042], [2.936, 9.624, 8.448], [5.341, 8.984, 8.186], [10.031, 4.957, 6.126], [0.13, 1.729, 12.225], [1.696, 6.51, 6.274], [10.023, 2.51, 10.935], [3.212, 8.038, 10.687], [5.78, 9.705, 18.704], [3.284, 7.019, 8.31], [5.412, 4.876, 8.181], [10.325, 3.15, 15.537], [0.338, 1.829, 9.687], [3.218, 5.627, 12.371], [1.871, 3.975, 6.865], [3.003, 5.25, 14.866], [6.883, 3.196, 5.901], [1.351, 1.95, 13.251], [6.742, 1.186, 13.605], [3.531, 8.483, 6.174], [0.91, 5.795, 13.552], [0.426, 2.668, 5.14], [0.797, 8.673, 15.714], [5.512, 3.273, 8.296], [0.095, 1.511, 8.128], [9.418, 7.134, 10.199], [5.504, 6.634, 12.378], [9.871, 8.067, 12.594], [0.763, 1.492, 17.182], [6.562, 4.777, 5.771], [2.088, 3.386, 13.046], [6.228, 1.3, 12.027], [8.442, 10.231, 9.106], [9.449, 0.382, 8.03], [4.343, 6.039, 6.095], [8.344, 2.953, 5.293], [6.88, 1.795, 10.602], [5.801, 2.774, 9.832], [9.068, 2.472, 16.376], [0.892, 5.282, 6.966], [4.426, 1.811, 6.054], [4.299, 2.592, 7.477], [5.72, 2.302, 5.205], [7.693, 1.999, 22.14], [0.697, 3.081, 18.502], [2.44, 0.855, 22.559], [4.143, 8.242, 18.328], [4.192, 2.005, 22.14], [1.954, 9.654, 15.161], [7.866, 3.278, 18.421], [2.437, 6.109, 22.567], [0.689, 3.258, 20.561], [9.44, 8.548, 22.509], [1.21, 7.229, 16.308], [8.137, 6.238, 14.036], [4.3, 2.964, 18.424], [5.944, 0.855, 22.563], [9.543, 7.063, 18.338], [7.097, 7.342, 16.422], [6.216, 1.96, 18.075], [9.481, 0.505, 17.353], [2.535, 1.894, 18.838], [0.687, 5.784, 20.753], [4.187, 7.259, 22.137], [0.663, 8.05, 18.562], [9.44, 9.916, 21.03], [4.535, 6.586, 14.084], [5.755, 0.369, 16.925], [6.002, 4.373, 18.902], [2.444, 5.606, 16.957], [0.624, 9.538, 17.147], [9.437, 6.107, 22.57], [0.689, 2.002, 22.14], [5.941, 9.92, 21.034], [4.103, 9.618, 16.746], [5.939, 6.111, 22.566], [2.52, 9.615, 18.907], [9.255, 1.78, 18.814], [2.245, 4.441, 18.777], [7.692, 0.534, 20.742], [5.939, 3.297, 22.514], [9.44, 3.293, 22.522], [2.439, 9.922, 21.031], [2.436, 8.55, 22.503], [0.689, 8.51, 20.55], [7.69, 7.256, 22.139], [0.689, 0.537, 20.744], [9.439, 4.666, 21.048], [7.699, 3.256, 20.561], [5.936, 8.551, 22.509], [0.7, 2.026, 14.739], [4.19, 8.511, 20.551], [0.806, 4.058, 16.55], [5.776, 5.707, 17.14], [7.695, 10.192, 16.723], [4.111, 6.905, 16.583], [2.462, 0.452, 17.401], [2.873, 7.908, 13.193], [7.694, 8.506, 20.553], [4.189, 5.783, 20.754], [7.478, 4.533, 16.813], [4.193, 0.537, 20.747], [5.94, 4.671, 21.045], [2.441, 3.296, 22.514], [2.526, 0.855, 13.097], [5.318, 8.422, 14.36], [9.464, 9.644, 18.915], [0.688, 7.258, 22.136], [7.815, 10.479, 13.681], [7.592, 4.414, 14.847], [9.438, 0.85, 22.56], [4.152, 4.412, 17.1], [7.692, 5.783, 20.753], [2.437, 4.669, 21.043], [4.191, 3.259, 20.558], [9.797, 8.795, 15.191], [7.65, 5.462, 11.446], [7.714, 8.188, 18.267], [9.584, 4.084, 14.428], [5.751, 7.036, 18.669], [2.438, 7.02, 18.549], [7.864, 8.408, 14.366], [4.041, 1.614, 16.867], [3.761, 9.903, 14.016], [5.576, 0.703, 14.708], [9.626, 5.621, 12.428], [9.53, 4.323, 18.923]]}, "run_times": ["melt and quench of 2 cells with the learned potential PET-MAD, 64 runs (156 atoms): 2,606 to 5,207 s each on 4 vCPUs (AMD EPYC, Intel Xeon).", "r²SCAN relaxation, 128 runs (156 atoms): 310 to 4,120 s each on 16 vCPUs (AMD EPYC, Intel Xeon).", "HSE06 single point, 4 runs (156 atoms): 414 to 1,351 s each on 16 vCPUs (AMD EPYC)."]}